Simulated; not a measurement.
{"film": "amorphous InGaZnO₄", "gas": "Ar", "method": "Plane-wave PAW DFT in VASP 6.6.1, at Γ, in fixed periodic cells with one neutral molecule or atom of the gas. The learned potential PET-MAD-S 1.6, with D3, proposed the sites and paths, and chose the optimiser's steps. Any structure here was then relaxed on r²SCAN+rVV10's own forces, with a cutoff of 400 eV and VASP's standard PAW datasets for most non-metals. Those settings also gave the vibrations, and leave multiple bonds such as N₂'s about 1% too long. Energies are single points at those structures, with more accurate datasets and a cutoff of 600 eV, in r²SCAN+rVV10, rev-vdW-DF2, PBE0-D3(BJ) and r²SCAN. The last lacks long-range dispersion, and any of them may prefer another site or path than the first's. Spin is assumed to be absent. Energies have no zero-point or thermal term, unless they say so.", "cells": "The film is modelled by 6 periodic cells, with no surface, which were chosen from 8 for a low energy and a wide gap. First the learned potential PET-MAD-S 1.6 quenched them from the melt at a median of about 60 K/ps, with springs to keep hot anions from pairing. r²SCAN, in an earlier build of our DFT code, then aged each by keeping whichever of over 100 local disturbances lowered it, and r²SCAN+rVV10 relaxed it to zero stress. This case tried 5 of them, with their atoms relaxed again in VASP.", "check_against_measurements": "This case has no verdict of its own. r²SCAN+rVV10's medians, with zero-point energy, were compared with measurements by marks that were set beforehand. Plain, melt-quenched amorphous SiO₂ passes, against silica glass. For He, Ne, H₂, O₂, Ar and N₂ the barriers to diffusion are off by 0.11 eV (14%) on average, and the permeabilities, at 200 to 1,000 °C, by a factor of 5. With Kr too, the permeabilities' activation energies are off by 0.16 eV (19%). Ar's barriers are too high, and O₂'s and N₂'s too low. SiO₂ of ordinary density that was built by bond switching is too open: its permeabilities are about 30 times too high, and their activation energies just miss their mark of 25%. A looser set of four barriers to diffusion, whose real films may differ from these cells, is off by 44%, and misses its mark of 35%. He's in amorphous ZrSiO₄ is within 1%, and water's is too low by under 10% in SiO₂ and by about a quarter in porous SiCOH, but H₂'s in hydrogenated carbon is six times too high. Against membranes that probably have pores or defects, with no mark, the activation energies of He and H₂ in SiC:H are six to eight times too high, and in the most methylated SiCOH, He's is about 20% too high and CO₂'s a third of the measured one. So a deposited film may pass a gas far more easily than these cells do.", "known_errors": "These are of the barrier to permeation in r²SCAN+rVV10, with percentages of the values' mean size. A case's cells scatter by 0.42 eV (37%) on average, as a standard deviation, so a median of five is itself rough. In cells of 22 films, nearly all of light elements, eight k-points or single points in a second code (our DFT code) each moved it by under 0.01 eV (under 1%) on average. Relaxing at the final settings moved it by 0.02 eV (1%), mostly through one cell that fell by a fifth. In the learned potential, eight copies of the cell with one molecule lowered it by 0.04 eV (3%) on average, and by up to 0.12 eV, in the 20 that converged. A harder search from another seed gave the same value, to 0.03 eV, in 24 of 28 cells, a lower one in two, a higher one in one, and no path in one. ", "film_alone": {"atoms_in_a_cell": {"Ga": 15, "In": 15, "O": 60, "Zn": 15}, "density_g_per_cm3": 6.11, "median_gap_at_Γ_eV": {"r²SCAN+rVV10": 1.43, "rev-vdW-DF2": 0.98, "PBE0-D3(BJ)": 3.34, "r²SCAN": 1.48}}, "definitions": "A cell's path is the lowest that was found on which the gas can go on without end, in any one direction, through the periodic film. A window is a narrow place between two voids, and a top is a maximum of the energy along a path. The barrier to permeation is the highest top's energy minus the free gas's, and is negative where the whole path lies below that. The barrier to diffusion is that top's energy minus the cell's lowest site's, for a gas that has come to equilibrium among the sites. The gas has to stay whole, with no new covalent bond, though it may bind to a metal's ion, and H₂O, NH₃, HF and H₂ to any cation. Nothing here includes pinholes, cracks, grain boundaries, pores wider than a cell or transport after a reaction, any of which can carry far more in a real film. The potential searched the windows, dropping any hop in which the gas reacts, and it alone shows that a path joins up. DFT converged those of its tops that could be the highest, and their rivals, and then relaxed to both sides of the highest. A ring is a loop of the film's bonds at that top. The gas is followed in straight lines from the top to the minima on both sides, and may cross the smallest ring well before or after the top, which counts only if that ring is still whole. A larger ring is also named if one was found around the gas at the top. A top's lowest vibration is taken for the one along the path, and is left out. The gas's vibrations are harmonic, with the film held. One whose force constant is negative or under 0.05 eV/Å² is listed as soft, and is raised to that wherever it's used. The film's strain energy is that of its atoms as they stand, with the gas taken away, minus the relaxed film's. Two of the film's atoms count as bonded up to 0.33 Å beyond their covalent radii's sum, but not a metal to a metal, Si or Ge, nor two cations that only share an edge. A bond is listed as broken or made only if their distance also changes by more than 0.5 Å.", "cells_with_a_value": 5, "doubts": ["Some of these results are doubtful; see the notes after them."], "median_barrier_to_permeation_eV": {"r²SCAN+rVV10": 4.1, "rev-vdW-DF2": 4.26, "PBE0-D3(BJ)": 4.24, "r²SCAN": 4.44}, "methods_with_dispersion_agree_on_that": {"on_the_sign": true, "spread_eV": 0.16, "as_a_percent_of_r²SCAN+rVV10's": 4}, "median_barrier_to_diffusion_eV": {"r²SCAN+rVV10": 2.74, "rev-vdW-DF2": 2.59, "PBE0-D3(BJ)": 2.85, "r²SCAN": 2.77}, "r²SCAN+rVV10's_medians_with_the_gas's_zero-point_energy_eV": {"permeation": 4.13, "diffusion": 2.73}, "rough_permeability": {"about": "By transition-state theory at each cell's highest top alone: (kT/h) × (q_top/q_gas) × exp(−E/kT) × L²/(3V) ÷ RT. E is the barrier to permeation with no zero-point energy, L the path's repeat and V the cell's volume. q_top is the partition function of the gas's vibrations there, less the lowest, and q_gas the free ideal gas's in a unit volume, both from the bottoms of their wells. Every method takes r²SCAN+rVV10's vibrations. For a dilute gas, the flux through a film is this times the difference in pressure, divided by the thickness. It leaves out other paths and tops, tunnelling, the film's own motion and any change in the film on heating. It's therefore uncertain by a power of ten at best, and by many where the barrier is high, the film is cold or the cells differ.", "median_log10_of_mol_per_m_s_Pa": {"25 °C": {"r²SCAN+rVV10": -84.1, "rev-vdW-DF2": -86.7, "PBE0-D3(BJ)": -86.4, "r²SCAN": -89.8}, "200 °C": {"r²SCAN+rVV10": -58.3, "rev-vdW-DF2": -60.0, "PBE0-D3(BJ)": -59.8, "r²SCAN": -61.9}, "400 °C": {"r²SCAN+rVV10": -45.2, "rev-vdW-DF2": -46.4, "PBE0-D3(BJ)": -46.3, "r²SCAN": -47.8}}, "r²SCAN+rVV10's_in_each_cell": {"25 °C": [-76.8, -88.1, -88.9, -82.2, -84.1], "200 °C": [-53.8, -60.8, -61.2, -57.1, -58.3], "400 °C": [-42.1, -46.9, -47.2, -44.4, -45.2]}}, "by_cell": {"cell 1": {"search": "The potential tried 71 windows and relaxed 102 hops among 63 sites, in 46,864 force calls. The path repeats after 10.8 Å. DFT was run at 3 of its 19 tops, and at 4 of rival paths. It found a dip beside the highest, and so searched on beyond that.", "highest_top": {"energy_above_the_free_gas_eV": {"r²SCAN+rVV10": 3.67, "rev-vdW-DF2": 3.79, "PBE0-D3(BJ)": 3.81, "r²SCAN": 4.01}, "r²SCAN+rVV10": {"it_is": "the highest of a few structures that were relaxed across the path, as no saddle converged near the proposed one", "zero-point_energy_above_the_free_gas's_eV": 0.04, "gas's_wavenumbers_per_cm": [280, 300], "nearest_contacts_Å": "Ar···O 2.51, Ar···O 2.52, Ar···O 2.54, Ar···O 2.60, Ar···Zn 2.60, Ar···O 2.62", "gas's_Bader_charge": -0.05, "from_its_centre_to_the_untouched_film's_nearest_atom_Å": 1.95, "film's_largest_move_Å": "Zn 0.80", "film's_strain_energy_eV": 1.36, "part_of_that_which_stays_once_the_film_is_relaxed_without_the_gas_eV": 0.18, "film's_bonds_changed": {"broken": {"Ga–O": 2, "In–O": 1, "Zn–O": 1}, "made": {"Zn–O": 1}}, "film's_atoms_within_4_Å_of_that_centre": "O -0.18 -1.89 1.64; O -2.39 -0.69 -0.37; O 0.00 -0.17 -2.54; O 1.63 1.82 -0.89; Zn 1.56 1.70 1.20; O -0.40 1.30 2.24; Zn -1.29 -1.43 -1.79; O 2.31 -0.08 1.54; Ga -0.71 -0.45 2.68; Ga 0.01 2.44 -1.53; In 2.15 0.10 -1.92; O -1.71 2.17 -0.87; In 1.75 -2.27 0.90; O 2.10 -2.04 -1.28; Ga -3.18 0.95 -0.52; O -1.20 -3.24 -0.87; Ga -0.82 -3.50 0.95; O -2.50 -0.95 2.90"}}, "barrier_to_diffusion_eV": {"r²SCAN+rVV10": 2.34, "rev-vdW-DF2": 2.13, "PBE0-D3(BJ)": 2.4, "r²SCAN": 2.36}, "the_step_across_that_top_in_r²SCAN+rVV10": {"gas's_move_Å": 0.3, "film's_largest_move_Å": 1.7, "top_above_the_minima_on_its_two_sides,_at_the_relaxations'_settings_eV": [0.25, 0.78]}}, "cell 2": {"search": "The potential tried 70 windows and relaxed 217 hops among 83 sites, in 80,665 force calls. The path repeats after 10.8 Å. DFT was run at 2 of its 14 tops, and at 10 of rival paths.", "highest_top": {"energy_above_the_free_gas_eV": {"r²SCAN+rVV10": 4.35, "rev-vdW-DF2": 4.48, "PBE0-D3(BJ)": 4.67, "r²SCAN": 4.71}, "r²SCAN+rVV10": {"it_is": "a converged saddle", "zero-point_energy_above_the_free_gas's_eV": 0.03, "gas's_wavenumbers_per_cm": [190, 250], "nearest_contacts_Å": "Ar···In 2.70, Ar···Ga 2.71, Ar···O 2.71, Ar···O 2.71, Ar···O 2.74, Ar···O 2.92", "gas's_Bader_charge": -0.03, "from_its_centre_to_the_untouched_film's_nearest_atom_Å": 0.75, "film's_largest_move_Å": "O 2.21", "film's_strain_energy_eV": 3.47, "part_of_that_which_stays_once_the_film_is_relaxed_without_the_gas_eV": 1.82, "film's_bonds_changed": {"broken": {"Ga–O": 1, "In–O": 4, "Zn–O": 3}, "made": {"Ga–O": 2, "In–O": 3, "Zn–O": 1}}, "film's_atoms_within_4_Å_of_that_centre": "In 0.66 1.76 -1.95; Ga 0.96 -2.52 0.21; O -0.79 0.41 -2.56; O 1.27 -1.57 1.81; O -1.20 0.87 2.30; O -1.75 -2.14 0.93; Zn -0.51 2.49 1.43; O -0.51 2.85 -0.48; In 0.53 -0.02 2.99; Zn -2.92 -0.57 0.63; O 1.45 1.72 2.06; O 2.21 -1.89 -1.00; In -1.41 -1.54 -2.42; O -0.27 -2.96 -1.17; O 2.47 2.07 -0.97; O -3.13 -0.45 -1.32; Zn 2.98 1.58 0.88"}}, "barrier_to_diffusion_eV": {"r²SCAN+rVV10": 2.74, "rev-vdW-DF2": 2.58, "PBE0-D3(BJ)": 2.97, "r²SCAN": 2.77}, "the_step_across_that_top_in_r²SCAN+rVV10": {"gas's_move_Å": 0.4, "film's_largest_move_Å": 2.4, "top_above_the_minima_on_its_two_sides,_at_the_relaxations'_settings_eV": [1.49, 1.12]}}, "cell 3": {"search": "The potential tried 70 windows and relaxed 190 hops among 80 sites, in 78,422 force calls. The path repeats after 15.3 Å. DFT was run at 4 of its 14 tops, and at 7 of rival paths.", "highest_top": {"energy_above_the_free_gas_eV": {"r²SCAN+rVV10": 4.41, "rev-vdW-DF2": 4.58, "PBE0-D3(BJ)": 4.48, "r²SCAN": 4.73}, "r²SCAN+rVV10": {"it_is": "a structure that was relaxed across the path, where the energy was still rising", "zero-point_energy_above_the_free_gas's_eV": 0.03, "gas's_wavenumbers_per_cm": [190, 320], "nearest_contacts_Å": "Ar···O 2.40, Ar···In 2.58, Ar···O 2.65, Ar···Zn 2.68, Ar···O 2.74, Ar···O 2.76", "gas's_Bader_charge": -0.02, "from_its_centre_to_the_untouched_film's_nearest_atom_Å": 1.16, "film's_largest_move_Å": "In 1.68", "film's_strain_energy_eV": 3.02, "film's_bonds_changed": {"broken": {"Ga–O": 1, "In–O": 3}, "made": {"Ga–O": 1, "In–O": 3, "Zn–O": 1}}, "film's_atoms_within_4_Å_of_that_centre": "O 1.55 1.02 1.52; In -1.52 -0.55 -2.01; O -1.88 -1.51 1.11; Zn 2.18 1.52 -0.30; O -0.18 -2.07 -1.78; O -1.08 1.40 -2.11; O 0.92 -2.15 1.64; Ga 0.19 1.66 2.58; O 2.32 0.68 -2.00; In -0.70 -3.07 0.14; O -1.65 1.81 2.18; In 1.72 -1.24 -2.62; Zn 0.63 1.70 -2.92; O 1.19 2.98 -1.47; In -0.80 -1.86 2.91; Zn 2.45 -1.10 2.39; O -3.39 -0.53 -1.26; O 2.60 -2.48 -1.02; Zn -2.85 0.35 2.40; O -0.12 0.16 3.76"}}, "barrier_to_diffusion_eV": {"r²SCAN+rVV10": 3.92, "rev-vdW-DF2": 3.99, "PBE0-D3(BJ)": 3.78, "r²SCAN": 3.9}}, "cell 4": {"search": "The potential tried 70 windows and relaxed 193 hops among 70 sites, in 72,996 force calls. The path repeats after 10.7 Å. DFT was run at 4 of its 25 tops, and at 3 of rival paths.", "highest_top": {"energy_above_the_free_gas_eV": {"r²SCAN+rVV10": 4.0, "rev-vdW-DF2": 4.08, "PBE0-D3(BJ)": 4.22, "r²SCAN": 4.35}, "r²SCAN+rVV10": {"it_is": "the highest of a few structures that were relaxed across the path, as no saddle converged near the proposed one", "zero-point_energy_above_the_free_gas's_eV": 0.03, "gas's_wavenumbers_per_cm": [210, 280], "nearest_contacts_Å": "Ar···O 2.53, Ar···Zn 2.61, Ar···Ga 2.62, Ar···O 2.70, Ar···O 2.71, Ar···O 2.73", "gas's_Bader_charge": -0.05, "from_its_centre_to_the_untouched_film's_nearest_atom_Å": 1.09, "film's_largest_move_Å": "O 1.62", "film's_strain_energy_eV": 2.2, "part_of_that_which_stays_once_the_film_is_relaxed_without_the_gas_eV": 0.77, "film's_bonds_changed": {"broken": {"Ga–O": 1, "In–O": 2, "Zn–O": 1}, "made": {"Ga–O": 3, "Zn–O": 1}}, "film's_atoms_within_4_Å_of_that_centre": "O 1.75 1.25 -1.33; Zn 0.02 1.31 -2.26; Ga -0.65 -2.49 0.51; O 0.61 1.10 2.39; O -1.89 0.73 -1.80; O 0.78 -2.54 -0.62; Ga -1.01 0.11 2.55; Ga -2.74 0.11 -0.20; In 2.20 1.58 0.68; O -2.28 -1.66 -0.07; O -2.27 0.88 1.44; O -0.64 -1.68 2.26; Zn 2.41 -1.77 -0.17; O 2.62 -1.21 1.73; O 0.19 -0.44 -3.39; Zn -1.75 -0.86 -3.10; In 2.20 -1.00 -2.92; O 3.64 -0.59 -1.33"}}, "barrier_to_diffusion_eV": {"r²SCAN+rVV10": 2.71, "rev-vdW-DF2": 2.59, "PBE0-D3(BJ)": 2.79, "r²SCAN": 2.72}, "the_step_across_that_top_in_r²SCAN+rVV10": {"gas's_move_Å": 3.8, "film's_largest_move_Å": 2.0, "smallest_ring_found_that_the_gas_passes_through": "Ga₂InZnO₄", "larger_ring_found_around_the_gas_at_the_top": "Ga₃InZnO₅", "top_above_the_minima_on_its_two_sides,_at_the_relaxations'_settings_eV": [0.94, 2.12]}}, "cell 5": {"search": "The potential tried 71 windows and relaxed 164 hops among 70 sites, in 59,722 force calls. The path repeats after 10.9 Å. DFT was run at 2 of its 17 tops, and at 0 of rival paths.", "highest_top": {"energy_above_the_free_gas_eV": {"r²SCAN+rVV10": 4.1, "rev-vdW-DF2": 4.26, "PBE0-D3(BJ)": 4.24, "r²SCAN": 4.44}, "r²SCAN+rVV10": {"it_is": "a converged saddle", "zero-point_energy_above_the_free_gas's_eV": 0.03, "gas's_wavenumbers_per_cm": [240, 270], "nearest_contacts_Å": "Ar···In 2.54, Ar···O 2.60, Ar···O 2.64, Ar···Zn 2.73, Ar···O 2.76, Ar···In 2.78", "gas's_Bader_charge": -0.02, "from_its_centre_to_the_untouched_film's_nearest_atom_Å": 1.79, "film's_largest_move_Å": "O 1.65", "film's_strain_energy_eV": 2.66, "film's_bonds_changed": {"broken": {"In–O": 2, "Zn–O": 1}}, "film's_atoms_within_4_Å_of_that_centre": "In -0.01 1.05 -2.31; O 1.83 -1.84 -0.19; O -1.69 1.50 1.37; Zn 0.19 1.71 2.12; O -1.11 -2.46 -0.57; In -2.38 -0.46 1.35; O 1.47 0.14 2.38; O 2.32 1.24 -1.05; O 0.88 -0.72 -2.61; In 1.19 -1.93 1.90; O -0.70 2.68 -1.05; O -0.93 -1.38 2.47; Zn 0.49 -2.53 -1.55; Zn 2.73 -0.61 -1.55; O 1.29 2.84 1.13; Ga -2.38 2.60 -0.03; In 3.13 1.82 0.85; Ga 0.60 3.79 -0.26; O -3.64 -1.40 -0.01; Zn -0.58 -0.12 3.95"}}, "barrier_to_diffusion_eV": {"r²SCAN+rVV10": 2.86, "rev-vdW-DF2": 2.75, "PBE0-D3(BJ)": 2.85, "r²SCAN": 2.86}, "the_step_across_that_top_in_r²SCAN+rVV10": {"gas's_move_Å": 1.8, "film's_largest_move_Å": 2.6, "smallest_ring_found_that_the_gas_passes_through": "GaIn₂Zn₂O₅", "top_above_the_minima_on_its_two_sides,_at_the_relaxations'_settings_eV": [1.6, 0.73]}}}, "notes_on_the_results": {"doubts": ["Across cell 1's highest top the gas's centre moves only 0.3 Å, so there it only turns or shifts, and a lower path may avoid that.", "In r²SCAN+rVV10 the gas stops in a dip beside cell 1's highest top, and the top beyond that dip wasn't found, so the value is only a lower bound for that path.", "The search in cell 1 stopped at its limit, so a lower path is more likely to have been missed there.", "Across cell 2's highest top the gas's centre moves only 0.4 Å, so there it only turns or shifts, and a lower path may avoid that.", "The search in cell 2 stopped at its limit, so a lower path is more likely to have been missed there.", "The relaxations from the two sides of cell 3's highest top ended in about the same place, so DFT hasn't shown what it joins.", "At cell 3's highest top, no saddle was accepted, and the energy was still rising along the proposed direction, so that value could be too low or too high.", "The search in cell 3 stopped at its limit, so a lower path is more likely to have been missed there.", "The search in cell 4 stopped at its limit, so a lower path is more likely to have been missed there.", "In cell 5, r²SCAN+rVV10 confirmed no saddle at 1 of the path's tops, and slid well aside and below the proposal there, so the value may be too low.", "The search in cell 5 stopped at its limit, so a lower path is more likely to have been missed there."]}, "run_times": ["r²SCAN+rVV10 relaxation and vibrations of the free gas, in VASP (1 atoms): 98 s on 16 vCPUs (Intel Xeon).", "single points in r²SCAN+rVV10, then rev-vdW-DF2, then r²SCAN, then PBE0-D3(BJ), in VASP, 16 runs (1 to 106 atoms): 177 to 20,476 s each on 16 vCPUs (AMD EPYC).", "r²SCAN+rVV10 relaxation of the film alone, in VASP, 15 runs (105 atoms): 602 to 9,037 s each on 16 vCPUs (AMD EPYC, Intel Xeon).", "the search for sites and paths with the learned potential PET-MAD-S 1.6, 5 runs (106 atoms): 6,606 to 11,903 s each on 16 vCPUs (AMD EPYC, Intel Xeon).", "r²SCAN+rVV10 relaxation of the gas at a site, in VASP, 11 runs (106 atoms): 535 to 2,950 s each on 16 vCPUs (AMD EPYC, Intel Xeon).", "r²SCAN+rVV10 search for the saddle at a top, in VASP, 40 runs (106 atoms): 973 to 24,436 s each on 16 vCPUs (AMD EPYC, Intel Xeon).", "r²SCAN+rVV10 relaxations from both sides of the highest top, in VASP, 5 runs (106 atoms): 4,327 to 7,979 s each on 16 vCPUs (AMD EPYC, Intel Xeon).", "single points in r²SCAN+rVV10, in VASP, 10 runs (105 atoms): 977 to 2,839 s each on 16 vCPUs (AMD EPYC, Intel Xeon).", "r²SCAN+rVV10 vibrations of the gas in the held film, in VASP, 10 runs (106 atoms): 1,126 to 1,842 s each on 16 vCPUs (AMD EPYC, Intel Xeon).", "r²SCAN+rVV10 second search for a saddle, with the electrons converged to 1e-7 eV, in VASP, 6 runs (106 atoms): 3,072 to 11,430 s each on 16 vCPUs (AMD EPYC, Intel Xeon)."]}